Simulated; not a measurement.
{"formula": "Sr2MgTeO6", "space_group": "C2/m", "property": "point defect", "of": {"defect": "Sr vacancy"}, "method": {"name": "HSE06 supercell at one k-point, with the atoms held where r²SCAN left them after a search in PBEsol, and corrected for its size", "program": "VASP 6.6.1, with our DFT code for the band gap and the permittivities, and pydefect 0.10.1 for the correction", "known_error": "This sort of defect wasn't checked systematically, but donors' levels deeper than 0.1 eV were 0.3 eV from measured ones on average, and anion vacancies' 0.5 eV; it binds localised holes less deeply than our study in r²SCAN, by up to 2 eV in the widest gaps."}, "notes": ["Charges from +2 to −2 were calculated, in a supercell of 60 atoms whose images lie 9.7 Å apart. There, at one mean-value k-point, away from Γ, VASP relaxed 46 defect structures with PBEsol, and then, with r²SCAN, the best at each charge that the defect held. A relaxation stops, often at its first step in the second functional, once it is predicted to gain under 4 meV more in the first or 8 meV in the second, and that gain is counted. One that runs out of steps may have up to 50 meV left. The size correction (after Kumagai and Oba) uses a static permittivity of 12.9 to 15.8 by axis.", "VASP then ran HSE06 on four of the defect's structures and on the perfect cell, with the atoms held. Those are the states that were stable in r²SCAN or might become so, and the hybrid hasn't tested any other charge. The valence-band top is the perfect cell's highest level, moved by r²SCAN's step from its k-point to the true top, and the gap of 4.6 eV is HSE06's by our DFT code. These values leave out spin–orbit coupling, which hardly changes the ground state's gap.", "Only the nearest neighbours are listed, so longer bonds may be left out.", "The remaining notes are on the crystal's structure and ground state.", "The gap in r²SCAN is typically 20 to 30% too narrow, by our tests."], "caution": "Some of these results are doubtful; see the notes after them.", "structure": {"cell": {"a": 9.694, "b": 5.596, "c": 5.63, "beta": 125.43}, "sites": [["Sr", "4i", 0.2499, 0, 0.7481], ["Mg", "2a", 0, 0, 0], ["Te", "2d", 0, 0.5, 0.5], ["O", "4i", 0.2594, 0, 0.2133], ["O", "8j", 0.024, 0.2584, 0.2842]], "relaxed_in": "r²SCAN", "starting_structure": "a calculated one from the Materials Project"}, "values": {"host_band_gap_eV": 4.58, "stable_charges": [1, -1, -2], "further_charges_may_be_stable": true, "transition_levels": [{"charges": "+1/-1", "above_valence_band_eV": 0.7, "below_conduction_band_eV": 3.88}, {"charges": "-1/-2", "above_valence_band_eV": 0.77, "below_conduction_band_eV": 3.81}]}, "ground_state": {"method": "r²SCAN", "program": "our DFT code", "energy_above_hull_meV_per_atom": 0, "magnetic_order": "none"}, "notes_on_the_results": {"notes": ["As the Fermi level rises through the gap, the defect's charge goes from +1 to −1, then −2. (+1/−1) lies 0.70 eV above the valence-band top and 3.88 eV below the conduction-band bottom. It takes more than one electron at once (negative U), and there the charge 0 lies 0.36 eV higher. (−1/−2) lies 0.77 eV above the valence-band top and 3.81 eV below the conduction-band bottom.", "Counting from the valence-band top, the study from r²SCAN's energies, in the same gap, has (+1/−1) unsettled at 0.39 eV; (−1/−2) at 1.34 eV. That study's energy at a charge of −1 isn't plain r²SCAN's, whose self-interaction tends to spread a carrier. The trapped hole's energy is taken from its orbital, as calculated in the same structure without that carrier. Not all of that study's levels are settled.", "At a charge of −2, its 12 nearest O (at first 2.57 to 3.07 Å away) move about 0.1 Å outwards. At a charge of −1, with one unpaired electron and 69% of the atoms' spin on one O, its 12 nearest O (at first 2.57 to 3.07 Å away) move about 0.1 Å outwards. At a charge of +1, with one unpaired electron and 92% of the atoms' spin on two O, one O atom nearby moves 1.3 Å, and then has 1 O at 1.36 Å.", "At a charge of +1, HSE06 leaves a force of 2.0 eV/Å, net of any in the perfect cell, on an atom, so that state might gain up to some tenths of an eV by relaxing. With self-interaction taken out, the study in r²SCAN traps a hole 1.34 eV from the valence-band top, at a charge of −1. Methods can differ by half an eV or more on such a carrier, even on one structure.", "At a charge of +2 and 0 at least one starting structure didn't settle, or rearranged the whole cell, and is left out. At a charge of 0 or above, the vacancy's holes can bond the anions around it in many ways. So further starting structures brought those anions together, or moved one towards the empty site. The most promising new structures, if any, were also relaxed in r²SCAN, and count where it finds them clearly lower. A still lower one isn't ruled out.", "The study in r²SCAN has these doubts, which the hybrid hasn't tested. With the Fermi level at the valence-band top, Mg on Sr's site and a distant vacancy of Mg together cost 0.8 eV less, so there this vacancy may turn into such a pair.", "HSE06 often makes so wide a gap too narrow, by a few tenths of an eV or, in the widest, by over 2 eV, so levels may lie further from one edge or both than is given, and one just inside the true gap may be missed."]}, "run_times": {"this_property": ["Our DFT code, r²SCAN single point (10 atoms, 4×4×4 k-mesh): 4 s on 4 vCPUs (Intel Xeon 6975P-C).", "Our DFT code, HSE06 single point with band energies (10 atoms, 48 k-points, bands at 2 k-points): 35 s on 16 vCPUs (AMD EPYC).", "Our DFT code, r²SCAN single point with band energies (10 atoms, 162 k-points, bands at 4 k-points): 7 s on 4 vCPUs (AMD EPYC).", "Our DFT code, r²SCAN DFPT Γ-point phonons, permittivity and Born charges with their ground state (10 atoms, 4×4×4 k-mesh, further k-points of its own for the field's response): 88 s on 4 vCPUs (Intel Xeon Platinum 8488C).", "pydefect, finite-size charge corrections, 39 runs: 2 to 4 s each on 4 vCPUs, summing to 92 s.", "Its runs, timed or not, include those on the perfect crystal, and the semilocal search for the defect's structures."]}}